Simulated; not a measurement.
{"film": "amorphous In₂O₃", "defect": "one added H", "series": "Added H atoms in amorphous In₂O₃, from site to site", "method": "Plane-wave PAW DFT in our DFT code, at the one k-point (¼, ¼, ¼) and at the film's own fixed lattice. r²SCAN found the structures, with the middle of a smooth cutoff at 330 eV in the searches and then at 540 eV. HSE06, DD-PBE0 and HISS are single points at those structures, at 510 eV. DD-PBE0 has 1/ε∞ = 0.243 of exact exchange, by the film's calculated ε∞, and HISS is a double range-separated hybrid. An even number of electrons was relaxed without spin, and then tested for a lower magnetic state in r²SCAN, but in the hybrids only at saddles with a narrow gap. \"HSE06, relaxed\" is no single point, but has each structure converged again in HSE06. At each charge DFT relaxed starting structures about the site, and for a full shell that stayed there a learned potential proposed more. The lowest form at the site was taken, which needn't be the lowest in the cell. Where hops were searched, it then settled, step by step, into any lower minimum that it reaches with its electrons kept, either over less than 0.2 eV or, if that minimum is no hop away, by a way no higher than its lowest hop. Values are for the settled form unless they say otherwise. H was searched throughout one sphere, of radius 3.5 Å about an O, so its forms lie at different places. At +1 it's a hydroxyl. At −1 it was searched as H⁻ on metal, and separately as a hydroxyl beside two electrons that metals trap within 4.2 Å of the H, and a level takes the lower of those in each method unless it says otherwise. That second search mostly began by drawing two metals together as the O between them made way. It had no learned potential, hops or settling, so how fast its form arises is unknown, and charge 0 wasn't started from it. A hop moves an O or H by over 1.5 Å to another site, or changes what an H is bonded to. It keeps any trapped electrons at every minimum and saddle on its way, and in r²SCAN has a barrier back of at least 0.15 eV. Its barrier is r²SCAN's highest saddle over the start, with no zero-point energy or correction for images. Where it has several, those within 0.1 eV of that one were tested too, and some lower ones, as where its prefactor is large. Its rate adds the waiting time over any of them that lengthens the wait by a quarter or more in some method. An untested one may still be the slowest. A rate is along that one way, and counts no time in any minimum but the start. A hop's end may fall further. A single hop may be undone, so these aren't the activation energies of diffusion. Climbing-image nudged elastic bands (NEBs) ran towards the likeliest neighbouring minima. A saddle was sought at each hump, and any that converged was relaxed down both sides, until saddles, or NEBs with no hump, joined the two ends, or a few rounds had run. The lowest hops found are given, with each sort of end in turn. Rates are from harmonic transition-state theory with quantum modes and no thermal expansion, times Skodje and Truhlar's tunnelling factor for a parabolic barrier. A prefactor is one saddle's rate divided by exp(−barrier/kT), so it includes the zero-point energy, which the barrier leaves out. Every method's rate has r²SCAN's prefactor, in which any other mode within 15 cm⁻¹ of zero counts as 15. The modes are the whole cell's, at the lower cutoff. Structures and charges are r²SCAN's. In, Ga and Zn count as bonded to O within 2.65, 2.35 and 2.5 Å, and to H within 2.45, 2.2 and 2.25. A bond to O is broken or made if it passes that by 0.15 Å on both sides. Coordinates are in Å from the O, the vacant site, the H or the middle of two H.", "film's_making": "The film is modelled by 7 cubic, periodic and stoichiometric cells of 180 atoms, with no surface and no hydrogen of their own. A learned potential cooled each from a melt, at 30 K/ps from 1,900 to 700 K, at no pressure. Most compositions were cooled more slowly, but those like this one then tend to crystallise. 5 more of this film's cells were dropped for beginning to crystallise. r²SCAN relaxed the cells to zero pressure, though a cube keeps a shear stress of about 1 GPa, and aged them: it put a vacancy (neutral, and +2) or a proton at each O, or a hydride beside each metal atom, relaxed, undid that and relaxed again, and kept any form that was over 0.04 eV lower with no O–O or metal–metal bond. A wider search can still find lower ones. A sputtered or ALD film isn't made so, and its structure may differ.", "known_errors": "At 34 sites r²SCAN's search was repeated with twice the effort and another seed. Of their 50 lowest barriers, 37 stayed within 0.05 eV. The rest moved by a median of 24%, and three several-fold, mostly as the defect began in another form. At the full cutoff and with opposite finite differences, 12 hops' r²SCAN prefactors moved by 0.08 of a decade (root mean square; 20%), but the harmonic approximation itself wasn't tested. Converged again in cells eight times as large, in r²SCAN at the lower cutoff, 61 barriers moved by 0.10 eV (root mean square; 12% of their mean), and most where the defect rearranges the film widely. Nine more had saddles whose filled level lay over r²SCAN's conduction edge or within 0.3 eV of it, and at least four of those ionised. Even with their electrons kept at the defect, the nine fell by 25% on average (17% in HSE06 at those structures), and two by over 75%. At the same structures, 31 r²SCAN barriers differed in VASP by 0.05 eV (root mean square; 6%). Against the RPA at the same structures, 36 barriers of defects with H were on average 12% lower in r²SCAN, and 7 to 8% in HSE06 and DD-PBE0, while HISS's scattered by 12%. For 24 of bare vacancies, the root mean square difference was 5% in HSE06 and DD-PBE0, 10% in r²SCAN and 14% in HISS. ", "lab_check": "We found no measurement of single hops in a film, or of H⁻'s, so only H⁺'s long-range diffusion was tested. For H⁺ in crystalline In₂O₃, HSE06's diffusivity at 450 °C was 6 times the measured one, within our bar of 30 times, but its activation energy was 44% (0.21 eV) too high, which misses our bar of 25%. In amorphous InGaZnO₄, HSE06's diffusivity (a geometric mean of eight cells) was off from four measured ones by a factor of 12 (from the logarithms' root mean square), within the bar of 30, being about 12 times too low at 100 °C and 19 times too high at 400. Its activation energy was 54% (0.44 eV) over the slope through those four, which misses the bar of 25%, and the other methods' were 46 to 68% over. The search was widened after the first comparison, in which HSE06 had a factor of 14 and 61%. The four are from one study, by way of a later paper's figure, of films rich in H whose ratio we took to be 1:1:1, and don't lie on one line: deuterium's slope up to 200 °C is 0.89 eV, and H's from 300 °C is 1.29. In crystalline ZnO, where we set no bar as measured slopes disagree, HSE06's diffusivity at 300 °C was about 85 times two measured ones, which traps may lower. Models of films' anneals and transistors' drift that were built on like calculations have missed their tests against measurements.", "cell": {"atoms": "In72 O108", "side_Å": 13.43, "film's_density_g/cm³": 6.77}, "site": "cell 5, site 128, an O that was chosen at random, apart from its cell's others", "charges": [{"charge": "+1", "start": {"hydrogen_is": "a hydroxyl", "hydrogen": [{"nearest_O_Å": 0.988, "next_O_Å": 1.83, "between_those_O_Å": 2.82, "nearest_O's_metals": "In at 2.12 Å (5 O), In at 2.19 Å (6 O)", "Bader_charge_e": 0.6}]}, "search": "14 relaxations at neighbouring places, 27 NEBs and 30 saddles", "hops": [{"hop": "the proton moves to another O", "saddles_on_the_way": 1, "H_moves_Å": [1.44], "film's_change": {"furthest_move": "O by 0.98 Å", "move_over_0.5_Å": "3 O", "bonds_broken": "3 In–O", "bonds_made": "1 In–O"}, "saddle": {"its_unstable_mode_moves_most": "H", "hydrogen": [{"nearest_O_Å": 1.206, "next_O_Å": 1.27, "between_those_O_Å": 2.47, "nearest_O's_metals": "In at 2.13 Å (6 O), In at 2.21 Å (6 O), In at 2.36 Å (6 O)", "Bader_charge_e": 0.6}], "atoms_within_3.5_Å_of_the_moving_H_xyz": "H 0.00 0.00 0.00; O 0.01 -0.35 -1.15; O 0.06 0.22 1.25; In -0.23 -1.83 1.47; O 1.75 -1.80 0.45; O 1.73 1.94 -0.04; In -0.15 1.92 -1.77; In -2.02 -0.98 -1.35; In 2.58 0.16 0.67; O -2.10 1.23 -1.29; O -2.19 -1.71 0.68; In 1.64 -1.66 -1.88; In -1.22 0.74 2.96; O 3.07 -0.23 -1.43", "imaginary_wavenumber_cm⁻¹": 1039}, "end": {"hydrogen_is": "a hydroxyl", "hydrogen": [{"nearest_O_Å": 0.987, "next_O_Å": 1.92, "between_those_O_Å": 2.9, "nearest_O's_metals": "In at 2.12 Å (6 O), In at 2.17 Å (6 O)", "Bader_charge_e": 0.59}]}, "end_over_the_start_eV": {"r²SCAN": 0.76, "HSE06": 0.7, "DD-PBE0": 0.7, "HISS": 0.64}, "barrier_eV": {"r²SCAN": 0.92, "HSE06": 0.89, "DD-PBE0": 0.89, "HISS": 0.88, "HSE06, relaxed": 0.9}, "barrier's_range_across_methods": {"eV": 0.04, "percent_of_their_mean": 5}, "zero-point_change_eV": -0.11, "rates": {"100 °C": {"prefactor_THz": 140.0, "log10_of_the_rate_per_second": {"r²SCAN": 1.7, "HSE06": 2.2, "DD-PBE0": 2.1, "HISS": 2.3, "HSE06, relaxed": 2.0}, "range_in_decades": 0.5, "H's_rate_over_D's": 3.9}, "250 °C": {"prefactor_THz": 47.0, "log10_of_the_rate_per_second": {"r²SCAN": 4.8, "HSE06": 5.1, "DD-PBE0": 5.1, "HISS": 5.2, "HSE06, relaxed": 5.0}, "range_in_decades": 0.4, "H's_rate_over_D's": 2.7}, "400 °C": {"prefactor_THz": 27.0, "log10_of_the_rate_per_second": {"r²SCAN": 6.6, "HSE06": 6.8, "DD-PBE0": 6.7, "HISS": 6.9, "HSE06, relaxed": 6.7}, "range_in_decades": 0.3, "H's_rate_over_D's": 2.2}}, "notes": ["At the end, relaxing in HSE06 led to another structure, with a move of 0.7 Å, so that has no value."]}, {"hop": "the proton moves to another O", "saddles_on_the_way": 1, "H_moves_Å": [1.46], "film's_change": {"furthest_move": "O by 0.47 Å"}, "saddle": {"its_unstable_mode_moves_most": "H", "hydrogen": [{"nearest_O_Å": 1.172, "next_O_Å": 1.31, "between_those_O_Å": 2.4, "nearest_O's_metals": "In at 2.16 Å (6 O), In at 2.25 Å (6 O), In at 2.26 Å (5 O)", "Bader_charge_e": 0.59}], "atoms_within_3.5_Å_of_the_moving_H_xyz": "H 0.00 0.00 0.00; O -0.64 -0.96 -0.23; O 1.05 0.58 0.51; In 1.31 -1.46 0.80; O -1.75 1.42 1.05; In 0.05 1.15 2.26; In -0.63 -0.67 -2.37; O -0.60 1.51 -2.03; In -2.75 -0.30 0.21; In -0.94 2.95 -0.40; O 0.85 -1.03 2.85; O 2.96 -1.43 -0.57; O 0.35 3.08 1.38; O -2.77 -0.34 -1.93; O 1.28 -0.26 -3.17", "imaginary_wavenumber_cm⁻¹": 949}, "end": {"hydrogen_is": "a hydroxyl", "hydrogen": [{"nearest_O_Å": 0.983, "next_O_Å": 2.11, "between_those_O_Å": 2.78, "nearest_O's_metals": "In at 2.22 Å (5 O), In at 2.22 Å (6 O), In at 2.37 Å (6 O)", "Bader_charge_e": 0.59}]}, "end_over_the_start_eV": {"r²SCAN": 0.84, "HSE06": 0.89, "DD-PBE0": 0.89, "HISS": 0.97, "HSE06, relaxed": 0.87}, "barrier_eV": {"r²SCAN": 1.02, "HSE06": 1.08, "DD-PBE0": 1.08, "HISS": 1.24, "HSE06, relaxed": 1.07}, "barrier's_range_across_methods": {"eV": 0.23, "percent_of_their_mean": 21}, "zero-point_change_eV": -0.13, "rates": {"100 °C": {"prefactor_THz": 570.0, "log10_of_the_rate_per_second": {"r²SCAN": 1.0, "HSE06": 0.2, "DD-PBE0": 0.1, "HISS": -2.0, "HSE06, relaxed": 0.3}, "range_in_decades": 3.1, "H's_rate_over_D's": 3.2}, "250 °C": {"prefactor_THz": 200.0, "log10_of_the_rate_per_second": {"r²SCAN": 4.5, "HSE06": 3.9, "DD-PBE0": 3.8, "HISS": 2.3, "HSE06, relaxed": 4.0}, "range_in_decades": 2.2, "H's_rate_over_D's": 2.4}, "400 °C": {"prefactor_THz": 110.0, "log10_of_the_rate_per_second": {"r²SCAN": 6.4, "HSE06": 6.0, "DD-PBE0": 5.9, "HISS": 4.7, "HSE06, relaxed": 6.0}, "range_in_decades": 1.7, "H's_rate_over_D's": 2.1}}}, {"hop": "the proton moves to another O", "saddles_on_the_way": 2, "H_moves_Å": [3.56], "film's_change": {"furthest_move": "O by 0.50 Å", "bonds_broken": "1 In–O", "bonds_made": "1 In–O"}, "saddle": {"its_unstable_mode_moves_most": "H", "hydrogen": [{"nearest_O_Å": 1.002, "next_O_Å": 1.69, "between_those_O_Å": 2.57, "nearest_O's_metals": "In at 2.16 Å (6 O), In at 2.17 Å (7 O), In at 2.28 Å (6 O)", "Bader_charge_e": 0.62}], "atoms_within_3.5_Å_of_the_moving_H_xyz": "H 0.00 0.00 0.00; O -0.05 0.62 0.78; O 0.84 -1.32 -0.63; O -0.50 0.98 -1.87; In 0.49 -1.20 1.79; In 0.66 2.27 -0.62; O 2.21 0.97 -1.23; In -2.42 0.67 -1.13; In 1.10 -0.37 -2.60; In -1.17 1.72 2.29; O 2.54 -0.85 1.61; O -1.75 -0.83 2.46; In -0.42 -2.88 -1.16; O -2.20 -1.74 -1.41; O -0.45 -2.96 1.15; In 3.01 -1.13 -0.43; O -2.47 2.18 0.47", "imaginary_wavenumber_cm⁻¹": 90}, "end": {"hydrogen_is": "a hydroxyl", "hydrogen": [{"nearest_O_Å": 0.983, "next_O_Å": 1.78, "between_those_O_Å": 2.72, "nearest_O's_metals": "In at 2.13 Å (6 O), In at 2.24 Å (6 O), In at 2.25 Å (6 O)", "Bader_charge_e": 0.6}]}, "end_over_the_start_eV": {"r²SCAN": 0.57, "HSE06": 0.58, "DD-PBE0": 0.58, "HISS": 0.6, "HSE06, relaxed": 0.6}, "barrier_eV": {"r²SCAN": 1.04, "HSE06": 1.03, "DD-PBE0": 1.04, "HISS": 1.03, "HSE06, relaxed": 1.06}, "barrier's_range_across_methods": {"eV": 0.03, "percent_of_their_mean": 3}, "zero-point_change_eV": -0.04, "other_saddles_that_slow_it": [{"over_r²SCAN's_highest_eV": {"r²SCAN": -0.03, "HSE06": -0.02, "DD-PBE0": -0.02, "HISS": -0.01}, "imaginary_wavenumber_cm⁻¹": 68, "zero-point_change_eV": -0.01, "prefactor_THz": {"100 °C": 5.6, "250 °C": 5.9, "400 °C": 6.3}}], "rates": {"100 °C": {"prefactor_THz": 18.0, "log10_of_the_rate_per_second": {"r²SCAN": -1.1, "HSE06": -1.1, "DD-PBE0": -1.2, "HISS": -1.2, "HSE06, relaxed": -1.5}, "range_in_decades": 0.4, "H's_rate_over_D's": 1.1}, "250 °C": {"prefactor_THz": 14.0, "log10_of_the_rate_per_second": {"r²SCAN": 2.8, "HSE06": 2.8, "DD-PBE0": 2.8, "HISS": 2.8, "HSE06, relaxed": 2.5}, "range_in_decades": 0.3, "H's_rate_over_D's": 1.1}, "400 °C": {"prefactor_THz": 13.0, "log10_of_the_rate_per_second": {"r²SCAN": 5.0, "HSE06": 5.0, "DD-PBE0": 5.0, "HISS": 5.0, "HSE06, relaxed": 4.8}, "range_in_decades": 0.2, "H's_rate_over_D's": 1.1}}, "notes": ["Its rates, and H's over D's (in r²SCAN), count the other saddle given too, while the barrier and the prefactor beside them are those of r²SCAN's highest alone. A height over it is from single points at both saddles, as the search left them, with spin tested only at a narrow gap. Relaxed HSE06 takes HSE06's."]}]}, {"charge": "−1", "start": {"hydrogen_is": "H on metal", "hydrogen": [{"nearest_O_Å": 2.435, "its_metals": "In at 2.11 Å (6 O), In at 2.20 Å (5 O), In at 2.40 Å (5 O)", "Bader_charge_e": -0.51}]}, "search": "43 relaxations at neighbouring places, 11 NEBs and 14 saddles", "ionising": "It can give electrons to the conduction band, as it becomes a hydroxyl. In r²SCAN the lowest such way found has its top 0.79 eV over the start. That is only an upper bound, and has no rate, since the band lies well over its true edge at this k-point. That way is lower than any hop that was found at this charge, so in r²SCAN it would probably ionise first.", "hops": [{"hop": "H moves among the metals", "saddles_on_the_way": 1, "H_moves_Å": [3.48], "film's_change": {"furthest_move": "O by 1.82 Å", "move_over_0.5_Å": "5 O", "bonds_broken": "5 In–O", "bonds_made": "6 In–O"}, "saddle": {"its_unstable_mode_moves_most": "H", "hydrogen": [{"nearest_O_Å": 2.257, "its_metals": "In at 1.80 Å (6 O), In at 1.98 Å (6 O)", "Bader_charge_e": -0.41}], "atoms_within_3.5_Å_of_the_moving_H_xyz": "H 0.00 0.00 0.00; In 0.90 0.48 -1.48; In -1.91 0.40 0.34; O -1.51 -0.19 -1.67; O 2.18 0.43 0.44; O -0.82 -0.13 2.12; In 0.89 1.29 1.97; O -0.78 2.45 1.02; O 1.05 -2.45 1.35; O 1.33 2.61 -1.26; In 2.73 -1.58 0.47; O 1.62 -1.20 -2.56; In -1.19 -2.11 -2.29", "imaginary_wavenumber_cm⁻¹": 86}, "end": {"hydrogen_is": "H on metal", "hydrogen": [{"nearest_O_Å": 2.403, "its_metals": "In at 1.97 Å (5 O), In at 2.06 Å (6 O), In at 2.25 Å (6 O)", "Bader_charge_e": -0.5}]}, "end_over_the_start_eV": {"r²SCAN": 0.07, "HSE06": 0.2, "DD-PBE0": 0.19, "HISS": 0.33, "HSE06, relaxed": 0.19}, "barrier_eV": {"r²SCAN": 0.96, "HSE06": 1.07, "DD-PBE0": 1.07, "HISS": 1.22, "HSE06, relaxed": 0.99}, "barrier's_range_across_methods": {"eV": 0.27, "percent_of_their_mean": 25}, "zero-point_change_eV": -0.02, "rates": {"100 °C": {"prefactor_THz": 410.0, "log10_of_the_rate_per_second": {"r²SCAN": 1.7, "HSE06": 0.1, "DD-PBE0": 0.2, "HISS": -1.9, "HSE06, relaxed": 1.2}, "range_in_decades": 3.6, "H's_rate_over_D's": 0.7}, "250 °C": {"prefactor_THz": 520.0, "log10_of_the_rate_per_second": {"r²SCAN": 5.5, "HSE06": 4.4, "DD-PBE0": 4.5, "HISS": 2.9, "HSE06, relaxed": 5.2}, "range_in_decades": 2.6, "H's_rate_over_D's": 0.9}, "400 °C": {"prefactor_THz": 600.0, "log10_of_the_rate_per_second": {"r²SCAN": 7.6, "HSE06": 6.7, "DD-PBE0": 6.8, "HISS": 5.6, "HSE06, relaxed": 7.3}, "range_in_decades": 2.0, "H's_rate_over_D's": 0.9}}}]}], "note_on_the_runs": "A run of rough relaxations has up to four, with the time of all and the steps of the longest.", "run_times": ["rough r²SCAN relaxations of a search, in our DFT code, 16 runs (181 atoms): 145 to 821 s each on 8 vCPUs (AMD EPYC).", "rough r²SCAN bands, with their saddles and descents, in our DFT code, 38 runs (181 atoms): 221 to 2,840 s each on 8 vCPUs (AMD EPYC).", "r²SCAN saddle search and single point, in our DFT code, 5 runs (181 atoms): 410 to 780 s each on 8 vCPUs (AMD EPYC).", "single points in HSE06, DD-PBE0, HISS, with the search for lower states, in our DFT code, 8 runs (181 atoms): 39 to 56 s each on one H200.", "HSE06 saddle search and single point, in our DFT code, 4 runs (181 atoms): 38 to 59 s each on one H200.", "r²SCAN relaxation and single point, in our DFT code, 4 runs (181 atoms): 270 to 365 s each on 8 vCPUs (AMD EPYC).", "HSE06 relaxation and single point, in our DFT code, 4 runs (181 atoms): 24 to 33 s each on one H200.", "the whole cell's rough r²SCAN force constants, by finite differences, in our DFT code, 6 runs (181 atoms): 220 to 285 s each on one H200.", "the whole cell's rough r²SCAN force constants, by finite differences, in our DFT code (181 atoms): 243 s on one H100.", "single points in r²SCAN, HSE06, DD-PBE0, HISS, with the search for lower states, in our DFT code, 2 runs (181 atoms): 49 to 58 s each on one H100."]}